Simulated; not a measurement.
{"formula": "Mn3FeRh2As3", "space_group": "Amm2", "property": "plasma frequency and Fermi velocity", "method": {"name": "r²SCAN", "program": "The DFT code and BoltzTraP2 26.3.1", "known_error": "In our tests on 28 metals, its plasma frequencies missed the measured ones by 13% in the median and were mostly too high, most of all in the magnets Fe and FeSn, at 1.7 and 2.6 times the measured."}, "notes": ["BoltzTraP2 interpolated the bands from 250 irreducible k-points. The sums over the Fermi surface are at 300 K, without spin–orbit coupling. The plasma frequency is Drude's, unscreened. All electrons are taken to have one mean free path λ, which isn't calculated. Correlations that make electrons heavier are left out.", "These are the figures of the magnetic order that is given, and can change much with that order.", "The remaining notes are on the crystal's structure and ground state.", "r²SCAN puts the magnetic metals Cr, Fe and Co too low in energy beside many of their compounds, so one that has been made can seem unstable, most of all where that element is among its competing phases.", "r²SCAN can give a metal moments that are too large, or that the real one lacks, and can choose the wrong order.", "r²SCAN's large moments on Mn made several metals' volumes over 5% too large in our tests."], "values": {"plasma_frequency_eV": 2.33, "rms_fermi_velocity_1e5_m_per_s": 2.67, "resistivity_times_mean_free_path_1e-16_ohm_m2": 26.0, "lowest_plasma_frequency_eV": 1.94, "highest_plasma_frequency_eV": 2.89, "resistivity_times_mean_free_path_along_best_axis_1e-16_ohm_m2": 17.9, "resistivity_times_mean_free_path_along_worst_axis_1e-16_ohm_m2": 34.7, "spin_polarisation_of_current_percent": 21}, "structure": {"cell": {"a": 3.683, "b": 11.231, "c": 6.446}, "sites": [["Mn", "2a", 0, 0, 0], ["Mn", "4d", 0, 0.2067, 0.4036], ["Fe", "2b", 0.5, 0, 0.3399], ["Rh", "4e", 0.5, 0.1293, 0.734], ["As", "2a", 0, 0, 0.5895], ["As", "4e", 0.5, 0.1648, 0.1115]], "relaxed_in": "r²SCAN", "starting_structure": "a calculated one, made by putting other elements into a structure from the Materials Project or the Crystallography Open Database and relaxing it with the learned potential PET-OMat"}, "ground_state": {"method": "r²SCAN", "program": "dft", "energy_above_hull_meV_per_atom": 23, "magnetic_order": "ferrimagnetic"}, "notes_on_the_results": {"notes": ["The plasma frequency is 2.89 eV along a, 2.06 along b and 1.94 along c, with a root mean square of 2.33.", "The resistivity times λ is 17.9 × 10⁻¹⁶ Ω m² along a, 32.6 along b and 34.7 along c, with a harmonic mean of 26.0.", "The mean plasma frequency is 1.81 eV for the majority spin and 1.47 eV for the minority spin, which add in squares. In these sums the two spins have 0.19 and 0.24 states per eV and atom, with root-mean-square velocities of 3.10 and 2.26 × 10⁵ m/s. With one relaxation time, the current's spin polarisation is 21%, in favour of the majority spin."]}, "run_times": {"this_property": ["r²SCAN single point with band energies, 3 runs (9 atoms, 704 k-points, spin-polarised): from 33 s (bands at 100 k-points) to 50 s (bands at 320 k-points) on 16 vCPUs (AMD EPYC), summing to 2.0 min.", "BoltzTraP2, band interpolation and Boltzmann transport, 2 runs (9 atoms, 8 bands): 5 s (100 irreducible k-points) and 5 s (250 irreducible k-points) on 4 vCPUs (AMD EPYC).", "Together these used 33 vCPU-minutes."]}}